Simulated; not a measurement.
{"formula": "Ca2ZrTiGe2O10", "space_group": "P-1", "property": "Seebeck coefficient against doping and temperature", "of": {"carriers": "electrons"}, "method": {"name": "Boltzmann equation at a constant relaxation time, on HSE06's bands with spin–orbit coupling, as our own script fitted them to its levels and r²SCAN's", "program": "The DFT code and BoltzTraP2 26.3.1", "known_error": "In our only tests with gaps over 1 eV in r²SCAN, on three oxides and TiCoSb, whose gaps reach 2.2 eV, it fell short of all 14 measured coefficients, typically by a third."}, "notes": ["BoltzTraP2 interpolated the bands from 368 k-points that symmetry leaves distinct, and misses further points near the edges by about 3 meV.", "Each mass is that of one parabolic band with as many electrons and the same conductivity or Seebeck coefficient.", "While one sign of carrier conducts, the coefficient depends on how the relaxation time changes with energy, and not on its length. The second set of values has scattering in proportion to the density of states, which in doped crystals missed measurements by more, nearly always falling short, and sometimes had the wrong sign.", "The highest power factor is sought among the dopings of 10¹⁷ to 10²¹ per cm³ that give the coefficient the carriers' own sign, and leave the Fermi level within 0.5 eV of the gap.", "Doping only moves the Fermi level in the static crystal's bands, which is crude at 10²¹ per cm³. Phonon drag and polarons are left out, and whether the crystal can be so doped or so heated isn't calculated.", "The remaining notes are on the crystal's structure and ground state.", "In a wide-gap oxide of Ti, V, Nb, Ta, Mo or W, the gap in r²SCAN is typically 0 to 15% below the measured edge of absorption, by our tests."], "caution": "Some of these results are doubtful; see the notes after them.", "structure": {"cell": {"a": 5.479, "b": 5.728, "c": 7.316, "alpha": 104.93, "beta": 101.63, "gamma": 107.1}, "sites": [["Ca", "2i", 0.3356, 0.6772, 0.7063], ["Zr", "1a", 0, 0, 0], ["Ti", "1b", 0, 0, 0.5], ["Ge", "2i", 0.3248, 0.6865, 0.2538], ["O", "2i", 0.0921, 0.9405, 0.7389], ["O", "2i", 0.0769, 0.6773, 0.3764], ["O", "2i", 0.2855, 0.3766, 0.1091], ["O", "2i", 0.3187, 0.8858, 0.1101], ["O", "2i", 0.3821, 0.2315, 0.55]], "relaxed_in": "r²SCAN", "starting_structure": "a calculated one from the Materials Project"}, "values": {"net_doping_per_cm3": [1e+18, 1e+19, 1e+20, 1e+21], "seebeck_coefficient_microvolt_per_K": {"300 K": [-610, -413, -231, -94], "600 K": [-718, -520, -324, -138], "900 K": [-771, -572, -375, -184]}, "seebeck_coefficient_with_scattering_by_density_of_states_microvolt_per_K": {"300 K": [-510, -313, -128, -17], "600 K": [-633, -434, -240, -72], "900 K": [-700, -502, -305, -122]}, "seebeck_coefficient_by_axis_microvolt_per_K": {"best conducting": {"300 K": [-638, -442, -259, -113], "600 K": [-734, -536, -339, -145], "900 K": [-762, -563, -365, -163]}, "second": {"300 K": [-573, -376, -188, -26], "600 K": [-679, -482, -286, -115], "900 K": [-812, -614, -420, -265]}, "third": {"300 K": [-547, -349, -159, -6], "600 K": [-657, -459, -263, -96], "900 K": [-736, -538, -342, -168]}}, "conductivity_over_relaxation_time_1e18_per_ohm_m_s": {"300 K": [0.011, 0.11, 1.0, 6.4], "600 K": [0.006, 0.06, 0.58, 4.5], "900 K": [0.0041, 0.041, 0.4, 3.4]}, "conductivity_over_relaxation_time_by_axis_1e18_per_ohm_m_s": {"best conducting": {"300 K": [0.02, 0.2, 1.9, 15], "600 K": [0.013, 0.13, 1.3, 11], "900 K": [0.0092, 0.092, 0.91, 7.8]}, "second": {"300 K": [0.01, 0.099, 0.84, 3.3], "600 K": [0.0038, 0.037, 0.35, 2.1], "900 K": [0.0025, 0.025, 0.24, 2.0]}, "third": {"300 K": [0.0033, 0.032, 0.25, 0.66], "600 K": [0.001, 0.01, 0.092, 0.49], "900 K": [0.00055, 0.0054, 0.052, 0.38]}}, "fermi_level_above_the_conduction_band_bottom_eV": {"300 K": [-0.12, -0.06, 0.01, 0.1], "600 K": [-0.32, -0.2, -0.08, 0.06], "900 K": [-0.54, -0.36, -0.18, 0.01]}, "conductivity_mass_in_electron_masses": {"300 K": [2.5, 2.5, 2.8, 4.4], "600 K": [4.7, 4.7, 4.8, 6.2], "900 K": [6.9, 6.9, 7.0, 8.3]}, "seebeck_mass_in_electron_masses": {"300 K": [2.5, 2.5, 2.7, 3.4], "600 K": [2.9, 2.9, 2.9, 2.7], "900 K": [2.9, 2.9, 2.8, 2.8]}, "highest_power_factor_over_relaxation_time_1e10_W_per_m_K2_s": {"300 K": 6.8, "600 K": 9.6, "900 K": 11}, "doping_at_that_power_factor_per_cm3": {"300 K": 4e+20, "600 K": 5e+20, "900 K": 9e+20}, "seebeck_coefficient_at_that_power_factor_microvolt_per_K": {"300 K": -140, "600 K": -187, "900 K": -190}, "gap_of_these_bands_eV": 4.94}, "ground_state": {"method": "r²SCAN", "program": "dft", "energy_above_hull_meV_per_atom": 5, "magnetic_order": "none"}, "notes_on_the_results": {"notes": ["The bands are r²SCAN's, corrected by a fit to HSE06's own levels at 40 k-points. Near the edges the fit misses a point that is left out of it by about 4 meV, on average.", "The bands have a gap of 4.94 eV, against a gap of 3.65 eV in r²SCAN with spin–orbit coupling.", "Within 0.3 eV of their bottom, the conduction bands have minima at Γ (one valley).", "The values without an axis are for grains of all orientations side by side. In so low a symmetry the axes are the conductivity's principal ones, which are found anew at each doping and temperature. It can conduct under 5% as well along the third as it does at best, so the coefficient there is of little use."]}, "run_times": {"this_property": ["r²SCAN+SOC single point with band energies, 6 runs (16 atoms, 60 k-points): from 17 s (bands at 10 k-points) to 45 s (bands at 102 k-points) on 16 vCPUs, summing to 3.4 min.", "Gaussian-process model of a hybrid's correction to the bands, 3 runs: 3 s each on 4 vCPUs (Intel Xeon), summing to 9 s.", "HSE06+SOC single point with band energies, 2 runs (16 atoms, 18 k-points, light settings): 77 s (bands at 12 k-points) and 1.9 min (bands at 18 k-points) on 16 vCPUs.", "BoltzTraP2, band interpolation and Boltzmann transport (16 atoms, 14 bands, 368 irreducible k-points): 7 s on 4 vCPUs (Intel Xeon).", "BoltzTraP2, band interpolation and search for valleys (16 atoms, 14 bands, 368 irreducible k-points): 4 s on 4 vCPUs (Intel Xeon).", "Together these used 1.8 vCPU-hours."]}}